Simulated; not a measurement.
{"formula": "NdCr2Si2", "space_group": "I4/mmm", "property": "electric field gradients and quadrupole couplings", "method": {"name": "r²SCAN", "program": "our DFT code", "known_error": "In our tests on 74 crystals, none a known magnet or with a U, 83 quadrupole couplings lay typically 10% from the measured ones, but small ones can be far off, and in four salts with nearly degenerate d orbitals Fe's Mössbauer splittings were mostly 1.6 to 3 times too large."}, "notes": ["The gradients are for atoms at rest. Vzz is the tensor's principal value of largest size. A coupling is the size of eQVzz/h, for the isotope's tabulated quadrupole moment Q (Stone, IAEA, INDC(NDS)-0833, 2021).", "The gradients are those of the magnetic state, whose order, uneven filling of the orbitals or slight distortion can give a site a gradient or an asymmetry that the structure's symmetry forbids. Where it makes a site's atoms differ, the largest is given. An NQR line leaves out the hyperfine field of that order, which would split it.", "In our tests on five metals of lanthanides with 4f in the core, each relaxed in both codes, our DFT code's and VASP's gradients at atoms other than the lanthanide and Pt differed by up to a quarter, and small ones and their asymmetries by more.", "Any hyperfine field from the 4f moments of Nd is left out.", "The remaining notes are on the crystal's structure and ground state.", "Nd is calculated as trivalent, with its 4f electrons held in the core, so their moment and levels are left out. Its PAW file is pslibrary's, regenerated with an added f projector that was set by agreement with VASP.", "r²SCAN can give a metal moments that are too large, or that the real one lacks, and can choose the wrong order.", "r²SCAN's large moments on Cr made several metals' volumes over 5% too large in our tests."], "caution": "Some of these results are doubtful; see the notes after them.", "structure": {"cell": {"a": 4.082, "c": 10.768}, "sites": [["Nd", "2a", 0, 0, 0], ["Cr", "4d", 0, 0.5, 0.25], ["Si", "4e", 0, 0, 0.3865]], "relaxed_in": "r²SCAN", "starting_structure": "a calculated one from the Materials Project"}, "values": {"sites": {"Nd": {"Vzz_1e21_V_per_m2": null}, "Cr": {"Vzz_1e21_V_per_m2": 1.32, "asymmetry": 0.0, "Vzz_axis": "along c", "isotope": "53Cr", "quadrupole_coupling_size_MHz": 4.79, "highest_NQR_line_MHz": 2.4}, "Si": {"Vzz_1e21_V_per_m2": 2.46, "asymmetry": 0.0}}}, "ground_state": {"method": "r²SCAN", "program": "our DFT code", "energy_above_hull_meV_per_atom": 0, "magnetic_order_without_4f_moments": "antiferromagnetic"}, "notes_on_the_results": {"notes": ["In 10²¹ V/m², Vzz comes out as −2.3 (asymmetry 0.00) at Nd. That isn't given as a value, since the 4f electrons are frozen as a round shell, which leaves out their own gradient.", "By Löwdin's projections, Cr's d orbitals hold 5.00 electrons, and dxy + dx²−y² − (dxz + dyz)/2 − dz² is +0.06, with z along the axis of Vzz. These counts move charge from anions to cations, so they compare only between sites with like neighbours, and to about 0.03 electron. A positive imbalance makes Vzz more positive, but uneven p orbitals, which aren't counted, often outweigh it.", "At Si, a coarser mesh of k-points may change the gradient by up to a quarter, or by 0.04 × 10²¹ V/m² where it is small."]}, "run_times": {"this_property": ["Our DFT code, r²SCAN single point with electric field gradients (5 atoms, 4,608 k-points, spin-polarised): 41 s on 16 vCPUs (AMD EPYC).", "Our DFT code, r²SCAN single point with electric field gradients (5 atoms, 2,048 k-points, spin-polarised): 66 s on 4 vCPUs (AMD EPYC).", "Our DFT code, r²SCAN single point (5 atoms, 972 k-points, spin-polarised): 41 s on 4 vCPUs (AMD EPYC).", "Together these used 18 vCPU-minutes."]}}